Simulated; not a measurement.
{"formula": "Cs2SnI6", "space_group": "Fm-3m", "property": "the optical frequencies, with the atoms that move in each", "method": {"name": "lattice dynamics at Γ, starting from the crystal as relaxed in LDA", "program": "our DFT code", "run_in": "LDA", "as_run": ["Our DFT code calculated the vibrations at Γ by perturbation theory in LDA, for the relaxed crystal."], "in_general": "The harmonic frequencies at the zone centre of the primitive cell are calculated in the ground state's own method and magnetic order, for a metal or an insulator. They leave out the longitudinal shift, anharmonicity and the rest of the zone, so they can't show that a crystal is stable. Against 15 or more crystals' measurements, r²SCAN's and HSE06's highest frequency was typically 2 or 3% off, more if soft. Our DFT code gives the force constants, or VASP the forces on displaced atoms, from which our own scripts take them. The scripts impose the crystal's symmetry and the acoustic sum rule, and find the modes."}, "notes": ["Our DFT code calculated the vibrations at Γ by perturbation theory in LDA, for the relaxed crystal."], "caution": "Some of these results are doubtful; see the notes after them.", "structure": {"cell": {"a": 11.283}, "sites": [["Cs", "8c", 0.25, 0.25, 0.25], ["Sn", "4a", 0, 0, 0], ["I", "24e", 0.2523, 0, 0]], "relaxed_in": "LDA", "starting_structure": "a measured one from the Crystallography Open Database"}, "values": {"lowest_optical_vibration_at_Γ_in_cm⁻¹": -10, "highest_vibration_at_Γ_without_the_longitudinal_shift_in_cm⁻¹": 162}, "notes_on_the_results": {"notes": ["Optical vibrations at Γ in cm⁻¹, each with the element that has the largest share of its kinetic energy: 10i (×3, 100% I), 38 (×3, 91% Cs), 44 (×3, 73% Cs), 48 (×3, 100% I), 72 (×3, 91% I), 76 (×3, 83% I), 93 (×2, 100% I), 122 (100% I), 162 (×3, 70% Sn).", "The lowest frequency is too near zero to tell whether the crystal would distort, since for such a vibration a real one under 20 cm⁻¹ can't be told from an imaginary one.", "With an imaginary vibration, no element's frequency in step with its copies is given, nor the root mean square of all."], "on_the_method": {"caveats": ["The lowest frequency is too near zero to tell whether the crystal would distort, since for such a vibration a real one under 20 cm⁻¹ can't be told from an imaginary one."]}}, "run_times": {"this_calculation": ["Our DFT code, LDA DFPT Γ-point phonons with their ground state (9 atoms, 7×7×7 k-mesh): 1.8 min on 16 vCPUs (AMD EPYC)."]}}